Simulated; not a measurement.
{"formula": "NaLi2PuCl8", "space_group": "P-1", "property": "relaxed structure and formation energy", "method": {"name": "r²SCAN+rVV10", "program": "dft", "known_error": "On compounds of Pa to Cm in our tests, with or without rVV10, it missed over 50 measured formation enthalpies by 0.07 to 0.08 eV per atom and 147 volumes by 2.2% on average."}, "notes": ["The values with spin–orbit coupling rest on a further run, with no atom moved and the spins started along c. All the others leave it out. With Pa to Cm we haven't tested the coupling's effect on the formation energy against measurement, and it can differ much between functionals and between programs.", "The hull is built from a list of measured and predicted phases of these elements, in the same method. Most of those were relaxed by a learned potential and then loosely by DFT, which in a few left the potential's cell as it was.", "In our tests the cohesive energies of Th to Cm missed by up to 1 eV per atom.", "The density takes Pu's mass number as 244.", "A label such as Cl1 counts that element's sites, in the structure's order.", "The formation energy is relative to bcc Na, bcc Li, distorted δ-Pu (not its usual form, antiferromagnetic in r²SCAN+rVV10, unlike the real metal) and Cl₂ molecules.", "Our list of phases has no other structure of this formula, so none was compared.", "A partly filled 5f shell has several states in r²SCAN, and a calculation can end in one that is up to 0.1 eV per atom above the lowest, with another gap and another ranking of the magnetic orders.", "The moments on plutonium are the spins alone, without the orbital moment, which opposes the spin and is usually as large or larger. The real moments on plutonium, and their order, may be quite different, or they may vanish.", "Plutonium has no stable isotope, so this crystal is radioactive.", "r²SCAN+rVV10 can choose the wrong magnetic order, or give one to a crystal that really has none."], "caution": "Some of these results are doubtful; see the notes after them.", "structure": {"cell": {"a": 6.276, "b": 6.365, "c": 8.095, "alpha": 73.27, "beta": 90.9, "gamma": 78.65}, "sites": [["Na", "1a", 0, 0, 0], ["Li", "2i", 0.4583, 0.3536, 0.1634], ["Pu", "1b", 0, 0, 0.5], ["Cl", "2i", 0.1351, 0.2239, 0.669], ["Cl", "2i", 0.0978, 0.2581, 0.2179], ["Cl", "2i", 0.3714, 0.749, 0.5416], ["Cl", "2i", 0.3952, 0.737, 0.0699]], "relaxed_in": "r²SCAN+rVV10", "before_relaxation": {"source": "a calculated one from the Alexandria database", "space_group": "P-1", "cell": {"a": 6.349, "b": 7.13, "c": 8.585, "alpha": 71.65, "beta": 88.49, "gamma": 78.48}, "sites": [["Na", "1a", 0, 0, 0], ["Li", "2i", 0.4764, 0.3655, 0.1652], ["Pu", "1b", 0, 0, 0.5], ["Cl", "2i", 0.1696, 0.1767, 0.6562], ["Cl", "2i", 0.1737, 0.1751, 0.2349], ["Cl", "2i", 0.3231, 0.7105, 0.5716], ["Cl", "2i", 0.3539, 0.7103, 0.0556]]}}, "values": {"formation_energy_eV_per_atom": -1.887, "energy_above_hull_meV_per_atom": 93, "cohesive_energy_eV_per_atom": 3.44, "band_gap_eV": 0.44, "gap_is_direct": true, "least_direct_gap_eV": 0.44, "density_g_per_cm3": 3.1, "volume_Å3_per_atom": 25.23, "magnetic_order": "ferromagnetic", "kind_of_order_is_decided_in_this_method": false, "net_moment_μB_per_formula_unit": 3.0, "formation_energy_with_spin_orbit_eV_per_atom": -1.911, "band_gap_with_spin_orbit_eV": 0.51, "dimensions_of_bonding": 3, "is_polar": false, "nearest_neighbours_Å": {"Li–Cl": 2.28, "Pu–Cl": 2.49, "Na–Cl": 2.66}, "neighbours": {"Na": "6 Cl (2 at 2.66, 2 at 2.87 and 2 at 2.88 Å) [NaCl₆ octahedron, angles 76 to 104°]", "Li": "4 Cl at 2.28 to 2.47 Å [LiCl₄, with angles of 102 to 128°]", "Pu": "6 Cl (2 at 2.49, 2 at 2.51 and 2 at 2.56 Å) [PuCl₆ octahedron]", "Cl1": "1 Pu at 2.49 Å and 1 Na at 2.88 Å", "Cl2": "1 Li at 2.47 Å, 1 Pu at 2.56 Å and 1 Na at 2.87 Å", "Cl3": "1 Li at 2.45 Å and 1 Pu at 2.51 Å", "Cl4": "2 Li at 2.28 and 2.29 Å (78° apart) and 1 Na at 2.66 Å"}, "shortest_distances_of_other_pairs_Å": {"Li–Li": 2.89}, "lowest_mixture_of_other_formulas": [{"formula": "NaLiPuCl6", "space_group": "P-31c", "share_of_atoms": 0.75, "formation_energy_eV_per_atom": -2.145, "structure_is_from": "Alexandria"}, {"formula": "LiCl", "space_group": "Fm-3m", "share_of_atoms": 0.167, "formation_energy_eV_per_atom": -2.126, "structure_is_from": "the Materials Project"}, {"formula": "Cl2", "space_group": "Cmce", "share_of_atoms": 0.083, "formation_energy_eV_per_atom": -0.207, "structure_is_from": "the Materials Project"}], "energy_above_that_mixture_meV_per_atom": 93}, "notes_on_the_results": {"notes": ["DFT reaches this structure both by itself and after a learned potential has taken the relaxation's first steps. No distortion of lower symmetry was looked for, except any that an order of spins or orbitals brings, so the crystal may be unstable against one.", "Another state ties with parallel spins, which are shown by convention.", "The lowest orders that were compared lie within 1 meV per magnetic atom of each other, so in this method the crystal would order only below about 10 K, if at all, unless other pairs of spins couple more strongly.", "The crystal's relaxation moved far from the starting structure.", "Through its 6 Cl, Na shares edges with 2 Pu, and corners with 6 Li. Through its 4 Cl, Li shares an edge with 1 Li, and corners with 3 Na and 2 Pu. Through its 6 Cl, Pu shares edges with 2 Na, and corners with 4 Li.", "The magnetic order is undecided, since the lowest states are too close to rank with confidence.", "The band gap is direct, at the zone-boundary point k = (0, 0, 0.5). Both edges of the gap belong to the majority spin. The conduction bands are as low at the zone-boundary point k = (0.5, 0.5, 0), to within 0.01 eV. r²SCAN puts the filled 5f levels of plutonium too high and the empty ones too low, so the real gap may be much wider than r²SCAN's, as it was by 1.5 to 2 eV in our tests of three dioxides. Here k is in the reciprocal axes of the conventional cell.", "Spin–orbit coupling changes the gap by at most a third, and on average narrows the direct gaps by under a third of the least one, so the bands are taken not to be inverted by it."]}, "run_times": {"relaxation_and_ground_state": ["The learned potential PET-OMat, first guess at the structure, which DFT may not use (12 atoms): 8 s on 4 vCPUs (Intel Xeon).", "r²SCAN+rVV10 single point, 24 runs (spin-polarised): from 32 s (12 atoms, 36 k-points) to 8.0 min (24 atoms, 72 k-points) on 16 vCPUs, summing to 46 min.", "r²SCAN+rVV10 relaxation, 4 runs (12 atoms, spin-polarised): from 44 s (40 k-points, 2 steps) to 8.1 min (60 k-points, 9 steps) on 16 vCPUs, summing to 14 min.", "r²SCAN+rVV10 single point with band energies, 3 runs (12 atoms, spin-polarised): from 2.3 min (45 k-points, bands at 19 k-points) to 5.1 min (144 k-points, bands at 265 k-points) on 16 vCPUs (Intel Xeon), summing to 12 min.", "r²SCAN+rVV10+SOC single point with band energies, 2 runs (12 atoms, 45 k-points): 2.2 min (bands at 19 k-points) and 3.8 min (with a search for the band edges over many further k-points) on 16 vCPUs.", "Together these used 21 vCPU-hours."]}}